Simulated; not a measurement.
{"formula": "IrI3", "space_group": "C2/m", "property": "Bader charges", "method": {"name": "r²SCAN+rVV10, with Bader's analysis of the density", "program": "our DFT code", "known_error": "In our tests on over 100 crystals, our DFT code's and VASP's mean charges of an element differed by 0.01 e in the median, and by about 0.3 e at most, in perchlorates, where our DFT code's match a calculation with all the electrons."}, "notes": ["A Bader charge is not an oxidation state: in a salt it's usually smaller, and in an alloy it also counts how the atoms share the space.", "Our own script averages the atoms' charges, and gives any maximum of the density on a bond between two like atoms of a non-metal or metalloid to those atoms.", "The values leave out spin–orbit coupling.", "The remaining notes are on the crystal's structure and ground state.", "In our tests on compounds of Rh, Ir, Pd, Pt or Au with oxygen or a halogen, the gap in r²SCAN+rVV10 was typically 30 to 50% narrower than HSE06's, which may itself be too wide."], "structure": {"cell": {"a": 6.824, "b": 11.822, "c": 6.833, "beta": 108.02}, "sites": [["Ir", "4g", 0, 0.1666, 0], ["I", "4i", 0.2184, 0, 0.232], ["I", "8j", 0.247, 0.3238, 0.2296]], "relaxed_in": "r²SCAN+rVV10", "starting_structure": "a calculated one from the Materials Project"}, "values": {"mean_charges_e": {"Ir": 0.17, "I": -0.06}, "mean_basin_volumes_Å3": {"Ir": 18.4, "I": 37.6}}, "ground_state": {"method": "r²SCAN+rVV10", "program": "our DFT code", "energy_above_hull_meV_per_atom": 0, "magnetic_order": "none"}, "run_times": {"this_property": ["Our DFT code, r²SCAN+rVV10 single point with Bader charges (8 atoms, 160 k-points): 67 s on 4 vCPUs (Intel Xeon)."]}}